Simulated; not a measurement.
{"formula": "ErCuSn", "space_group": "P6_3/mmc", "property": "surface energy and work function", "of": {"face": "(1 1 -2 1)", "terminations": ["half a plane of CuSn, with Er at 0.53 Å beneath it as cut", "half a plane of CuSn, with Er at 0.53 Å beneath it as cut"]}, "method": {"name": "r²SCAN on a slab", "program": "our DFT code", "known_error": "In our r²SCAN tests, work functions were 0.2 eV too low on average and up to 0.7 (37 faces of 16 crystals), and five elements' mean surface energies within 21% of measurement; compounds' are untested."}, "notes": ["The surface stress is rough: in our test on one face of a metal, it went from 0.8 to 1.9 N/m with the mesh and the thickness.", "The cut leaves half of one plane on each side, and a face that ends in a whole plane can have very different values.", "The cut breaks 15.2 Er–Cu (3.16 Å), 15.2 Er–Sn (3.16 Å), 6.7 Cu–Sn (2.57 Å) and 1.7 Er–Er (3.68 Å) bonds per nm², for the two new faces together.", "The slab's two sides end in the same planes, but their atoms may lie differently, so its energy and stress are their means, and any pair of numbers has one for each.", "The slab is bare and stoichiometric. A learned potential (PET-OMat) chose its cut and starting positions, from which r²SCAN relaxed it, with its middle held. A reconstruction may have been missed, and no other thickness was tried.", "The values leave out spin–orbit coupling.", "The remaining notes are on the crystal's structure and ground state.", "A real form can lie above another if it is made at high pressure or temperature. DFT can also misrank two forms, as r²SCAN puts rutile above anatase, and hcp Co above bcc.", "Er is calculated as trivalent, with its 4f electrons held in the core, so their moment and levels are left out. Its PAW file is pslibrary's, regenerated with an added f projector that was set by agreement with VASP.", "The ground state's values with spin–orbit coupling are our DFT code's without it, plus the changes that VASP finds in r²SCAN, since our DFT code can't add it with our PAW files that hold 4f electrons in the core."], "caution": "Some of these results are doubtful; see the notes after them.", "values": {"mean_surface_energy_J_per_m2": null, "work_function_eV": [3.88, 3.96], "mean_tensile_surface_stress_averaged_over_directions_N_per_m": 1.3, "outer_atoms_move_out_from_slab_middle_A": [{"Cu": -0.4, "Sn": 0.07}, {"Cu": -0.47, "Sn": -0.02}]}, "structure": {"cell": {"a": 4.456, "c": 7.363}, "sites": [["Er", "2a", 0, 0, 0], ["Cu", "2c", "1/3", "2/3", 0.25], ["Sn", "2d", "1/3", "2/3", 0.75]], "relaxed_in": "r²SCAN", "starting_structure": "a calculated one from the Materials Project", "slab": {"atoms": 60, "thickness_A": 10.7, "surface_cell": {"a": 8.61, "b": 13.9, "gamma": 83.0}}}, "ground_state": {"method": "r²SCAN", "program": "our DFT code", "energy_above_hull_meV_per_atom": 80, "magnetic_order_without_4f_moments": "none"}, "notes_on_the_results": {"notes": ["Relaxed in a learned potential, the crystal would itself distort in this face's cell. That may have lowered the surface energy by up to 0.15 J/m², so it isn't given as a value. The slab's free planes may have distorted too, so its other values are less sure.", "Relaxing forms new Cu–Sn bonds of 2.70 Å in place of severed ones.", "Another cut of this face gives 1.41 J/m², as the mean of its two sides.", "Another cut of this face, which the learned potential puts about as low or lower, wasn't calculated to the end or failed a check.", "The remaining notes are on the crystal's structure and ground state.", "The crystal lies 80 meV per atom above another structure of this formula, one built by analogy with a form of ErAuSn, in space group F-43m."]}, "run_times": {"this_property": ["The learned potential PET-OMat, first guess at the structure, which DFT may not use (6 atoms): 7 s on 4 vCPUs (AMD EPYC).", "The learned potential PET-OMat, screening and relaxations of candidate slabs, 4 runs (at most 112 atoms): from 71 s (1 face) to 5.8 min (13 faces) on 16 vCPUs (AMD EPYC), summing to 11 min.", "Our DFT code, r²SCAN relaxation in a fixed cell, 7 runs (cell with vacuum): from 69 s (42 atoms, 20 k-points, 6 steps) to 4.6 min (60 atoms, 15 k-points, 8 steps) on 16 vCPUs (AMD EPYC), summing to 19 min.", "Our DFT code, r²SCAN single point, 11 runs: from 35 s (6 atoms, 1,519 k-points) to 6.7 min (60 atoms, 28 k-points, cell with vacuum) on 16 vCPUs, summing to 27 min.", "Our DFT code, r²SCAN single point (6 atoms, 1,820 k-points): 2.1 min on 4 vCPUs (Intel Xeon).", "Together these used 15 vCPU-hours.", "These runs were for 7 cuts of its faces together."]}}